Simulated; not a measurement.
{"material": "amorphous La₀.₇Si₀.₃O₁.₆₅ on Si", "family": "amorphous insulators on silicon, germanium and other cubic channels", "design": {"channel": "Si", "host": "La", "guest": "Si", "share": 0.3, "nitrogen": 0}, "what": "one cell of amorphous La₀.₇Si₀.₃O₁.₆₅", "formula": "La26O61Si11", "method": "Quenched from the melt with the learned potential PET-MAD, which also gave the vibrations, and relaxed with its cell in r²SCAN (our DFT code). The gap with vibrations is from one snapshot, so its difference from the gap at rest is noisy. A gap is at Γ. It passes over one filled level for every 20 anions, and up to as many empty ones that are spread over fewer than ten atoms. The optical permittivity is from r²SCAN in VASP.", "check_against_measurements": {"summary": "This method failed its check, against internal photoemission from one group on 12 channels and photoemission from seven groups on silicon. Between channels, a change in the insulator's conduction edge over the channel's valence edge was 0.68 eV off (root mean square), where 0.5 was allowed and predicting no change gives 0.70. A change of insulator was 0.69 eV off for electrons, against 0.64, and 0.87 for holes, against 0.92. Without silica, both were about twice as far off as predicting no change. Against internal photoemission, the conduction edges of insulators other than silica lay 0.5 eV too low on silicon, on average, and 0.5 eV too high on germanium. Barriers for holes were 0.7 eV too high on average, and Al₂O₃'s and HfO₂'s on silicon 0.9 to 2.3 eV too high. Nine of the alloy channels weren't compared, SiGe among them. The channel's gap, which the barrier for electrons subtracts, is unchecked, as are the density, the permittivity and the bonds.", "properties": {}}, "caveats": ["By our own rule, a cell is partly crystallised if its cations' strongest Bragg peak is over half a perfect crystal's. Glassy ones have 0.15 to 0.4 of it, and some lie between.", "The hybrid's gaps of these glasses can miss those of real films by about 2 eV either way. Silica's is 9.9 eV against a measured 8.9 (Afanas'ev and Stesmans, 2000)."], "quench_ps": 14.7, "partly_crystallised": false, "density_g_cm3": 5.3, "optical_permittivity_zz": 3.61, "gap_ev": {"r2scan": 4.364, "hse06": 5.44, "dielectric_dependent_pbe0": 6.426, "dielectric_dependent_pbe0_with_vibrations": 5.836}, "cations": {"La": {"anions_around": 7.115, "median_bond_angstrom": 2.534}, "Si": {"anions_around": 4.0, "median_bond_angstrom": 1.631}}, "largest_force_left_ev_angstrom": 0.035, "structure_from_learned_potential": {"lattice_angstrom": [[11.534, 0.0, 0.0], [0.0, 11.534, 0.0], [0.0, 0.0, 11.534]], "sites_fractional": [["La", 0.6461, 0.68, 0.3893], ["La", 0.3081, 0.7887, 0.2208], ["La", 0.8021, 0.574, 0.1221], ["Si", 0.3139, 0.9107, 0.8933], ["Si", 0.969, 0.3307, 0.287], ["O", 0.2656, 0.9237, 0.5942], ["O", 0.6348, 0.9359, 0.0575], ["La", 0.8016, 0.0699, 0.8731], ["O", 0.0047, 0.5759, 0.0439], ["O", 0.8616, 0.8903, 0.5741], ["O", 0.4946, 0.7598, 0.0913], ["O", 0.281, 0.6235, 0.1155], ["O", 0.9104, 0.2519, 0.6691], ["La", 0.536, 0.0248, 0.3939], ["O", 0.1287, 0.6403, 0.379], ["O", 0.0801, 0.8348, 0.2025], ["O", 0.421, 0.2932, 0.7229], ["O", 0.9258, 0.2458, 0.9733], ["Si", 0.5477, 0.8742, 0.1523], ["O", 0.4919, 0.0936, 0.5769], ["Si", 0.3031, 0.3457, 0.0542], ["O", 0.4525, 0.6667, 0.306], ["La", 0.9514, 0.7597, 0.3988], ["O", 0.7428, 0.141, 0.0759], ["La", 0.2843, 0.236, 0.3168], ["O", 0.0764, 0.1091, 0.598], ["La", 0.0826, 0.9137, 0.689], ["La", 0.589, 0.4027, 0.8955], ["O", 0.4444, 0.964, 0.1857], ["O", 0.6543, 0.51, 0.2712], ["O", 0.4021, 0.4185, 0.9828], ["O", 0.6166, 0.57, 0.0038], ["O", 0.0914, 0.497, 0.5595], ["O", 0.7299, 0.0845, 0.3422], ["O", 0.9614, 0.9836, 0.3283], ["Si", 0.8265, 0.255, 0.0718], ["La", 0.8019, 0.9661, 0.1908], ["O", 0.1289, 0.2711, 0.7598], ["O", 0.7462, 0.3691, 0.062], ["O", 0.1502, 0.061, 0.2004], ["La", 0.8635, 0.6965, 0.7079], ["O", 0.4274, 0.9846, 0.9279], ["O", 0.9443, 0.2888, 0.4164], ["O", 0.7384, 0.0648, 0.6415], ["La", 0.3165, 0.6308, 0.9138], ["La", 0.3101, 0.1473, 0.64], ["La", 0.63, 0.762, 0.9194], ["La", 0.8742, 0.1141, 0.4867], ["O", 0.0083, 0.7902, 0.8153], ["O", 0.6287, 0.8686, 0.5528], ["La", 0.0093, 0.7874, 0.0078], ["O", 0.7374, 0.8859, 0.7693], ["O", 0.8858, 0.2487, 0.2027], ["O", 0.6463, 0.4401, 0.6963], ["O", 0.2487, 0.8356, 0.9955], ["O", 0.8974, 0.5099, 0.7484], ["La", 0.8782, 0.432, 0.5601], ["La", 0.4213, 0.7682, 0.6093], ["Si", 0.2786, 0.9428, 0.4568], ["O", 0.8205, 0.7331, 0.2559], ["O", 0.0606, 0.7285, 0.5769], ["O", 0.1622, 0.9105, 0.3852], ["O", 0.385, 0.8601, 0.4195], ["O", 0.6378, 0.1999, 0.8689], ["La", 0.6067, 0.2313, 0.6552], ["Si", 0.0287, 0.1873, 0.7068], ["La", 0.6775, 0.2967, 0.3034], ["Si", 0.0875, 0.9589, 0.2694], ["O", 0.103, 0.318, 0.2543], ["O", 0.2164, 0.9993, 0.8383], ["O", 0.3209, 0.206, 0.0519], ["O", 0.9291, 0.4635, 0.2653], ["O", 0.2737, 0.6359, 0.5669], ["O", 0.7184, 0.2906, 0.4915], ["O", 0.6234, 0.8618, 0.2703], ["O", 0.8271, 0.6311, 0.5075], ["O", 0.4583, 0.5597, 0.7609], ["La", 0.5094, 0.1181, 0.0433], ["La", 0.4792, 0.5411, 0.167], ["La", 0.2866, 0.4385, 0.6531], ["Si", 0.579, 0.5623, 0.6825], ["O", 0.3586, 0.8078, 0.8021], ["O", 0.6569, 0.6633, 0.7416], ["O", 0.2887, 0.2997, 0.5039], ["O", 0.9944, 0.0863, 0.8035], ["O", 0.9439, 0.9908, 0.0271], ["O", 0.3147, 0.0722, 0.4268], ["La", 0.1068, 0.12, 0.9942], ["La", 0.1294, 0.5166, 0.1959], ["O", 0.5063, 0.2031, 0.269], ["La", 0.0293, 0.4376, 0.8769], ["O", 0.8088, 0.7391, 0.9886], ["Si", 0.7325, 0.9234, 0.6314], ["Si", 0.1402, 0.623, 0.5212], ["O", 0.3211, 0.395, 0.188], ["O", 0.1922, 0.532, 0.8146], ["O", 0.1703, 0.3713, 0.0187], ["O", 0.5415, 0.6016, 0.5537]]}, "structure_after_r2scan": {"lattice_angstrom": [[11.386, -0.056, 0.076], [-0.056, 11.932, -0.074], [0.076, -0.074, 11.292]], "sites_fractional": [["La", 0.6466, 0.6735, 0.3958], ["La", 0.304, 0.7857, 0.2284], ["La", 0.8071, 0.5663, 0.123], ["Si", 0.2986, 0.9023, 0.9045], ["Si", 0.9755, 0.3205, 0.2745], ["O", 0.2691, 0.9368, 0.6081], ["O", 0.6334, 0.9363, 0.0456], ["La", 0.779, 0.0606, 0.8746], ["O", 0.0164, 0.5729, 0.0414], ["O", 0.8601, 0.8795, 0.5777], ["O", 0.4957, 0.7622, 0.0934], ["O", 0.2892, 0.6225, 0.1214], ["O", 0.9226, 0.2583, 0.6665], ["La", 0.5292, 0.0272, 0.3916], ["O", 0.1417, 0.6647, 0.3606], ["O", 0.0739, 0.8439, 0.2091], ["O", 0.429, 0.3123, 0.7063], ["O", 0.9241, 0.2384, 0.975], ["Si", 0.5481, 0.8781, 0.148], ["O", 0.4957, 0.1139, 0.5723], ["Si", 0.3141, 0.3439, 0.0667], ["O", 0.4593, 0.6703, 0.3163], ["La", 0.947, 0.765, 0.3979], ["O", 0.7263, 0.1483, 0.0783], ["La", 0.2581, 0.2289, 0.3133], ["O", 0.0815, 0.1082, 0.602], ["La", 0.0742, 0.9132, 0.6865], ["La", 0.6046, 0.4, 0.9012], ["O", 0.4418, 0.9618, 0.1871], ["O", 0.6496, 0.5053, 0.2786], ["O", 0.4516, 0.3536, 0.0234], ["O", 0.6224, 0.5663, 0.0134], ["O", 0.1148, 0.5068, 0.5206], ["O", 0.7208, 0.0958, 0.3471], ["O", 0.9488, 0.9834, 0.3367], ["Si", 0.8211, 0.2517, 0.0721], ["La", 0.7939, 0.984, 0.1926], ["O", 0.1241, 0.2401, 0.7944], ["O", 0.7514, 0.3683, 0.066], ["O", 0.1398, 0.0645, 0.2134], ["La", 0.8698, 0.6841, 0.7096], ["O", 0.3981, 0.9939, 0.9375], ["O", 0.997, 0.2719, 0.4044], ["O", 0.7391, 0.0597, 0.6374], ["La", 0.2952, 0.6276, 0.909], ["La", 0.3102, 0.1664, 0.6392], ["La", 0.63, 0.7506, 0.9208], ["La", 0.8768, 0.1269, 0.4843], ["O", 0.0166, 0.7808, 0.814], ["O", 0.6227, 0.871, 0.551], ["La", 0.0039, 0.7898, 0.0095], ["O", 0.7239, 0.8876, 0.7722], ["O", 0.8729, 0.2426, 0.2096], ["O", 0.6515, 0.4506, 0.7008], ["O", 0.2425, 0.8205, 0.0075], ["O", 0.9242, 0.5054, 0.7338], ["La", 0.9092, 0.4343, 0.5369], ["La", 0.4268, 0.7824, 0.6118], ["Si", 0.2732, 0.9521, 0.4666], ["O", 0.8164, 0.7141, 0.259], ["O", 0.0589, 0.7253, 0.57], ["O", 0.1502, 0.9197, 0.4022], ["O", 0.3774, 0.8695, 0.4228], ["O", 0.641, 0.2043, 0.8574], ["La", 0.6174, 0.2413, 0.6496], ["Si", 0.0239, 0.1771, 0.7146], ["La", 0.6648, 0.299, 0.2984], ["Si", 0.0797, 0.9623, 0.2806], ["O", 0.0935, 0.3138, 0.1956], ["O", 0.1858, 0.9749, 0.8581], ["O", 0.2863, 0.2096, 0.0678], ["O", 0.9305, 0.4492, 0.2818], ["O", 0.2806, 0.6594, 0.5568], ["O", 0.7462, 0.2986, 0.4803], ["O", 0.6284, 0.869, 0.2662], ["O", 0.8318, 0.6229, 0.5066], ["O", 0.4671, 0.5629, 0.7918], ["La", 0.4869, 0.1251, 0.0522], ["La", 0.4783, 0.5447, 0.1718], ["La", 0.3183, 0.4613, 0.618], ["Si", 0.5759, 0.5641, 0.6916], ["O", 0.3553, 0.8085, 0.8092], ["O", 0.654, 0.6738, 0.7258], ["O", 0.2825, 0.3039, 0.5001], ["O", 0.9705, 0.0741, 0.7962], ["O", 0.931, 0.9856, 0.0312], ["O", 0.3085, 0.0769, 0.4306], ["La", 0.0951, 0.113, 0.9943], ["La", 0.1344, 0.5157, 0.1955], ["O", 0.4946, 0.1954, 0.2628], ["La", 0.0464, 0.4265, 0.8667], ["O", 0.814, 0.7191, 0.9739], ["Si", 0.7308, 0.9215, 0.6312], ["Si", 0.1502, 0.6376, 0.5043], ["O", 0.3192, 0.396, 0.204], ["O", 0.1985, 0.5217, 0.7804], ["O", 0.2234, 0.4215, 0.9981], ["O", 0.5162, 0.5865, 0.5646]]}, "run_times": ["r²SCAN and HSE06 on the channel's crystal in our DFT code (8 atoms): 26 s on 16 vCPUs (Intel Xeon).", "melt, quench and vibrations of the glass with PET-MAD, 6 runs (98 atoms): 1,743 to 2,119 s each on 4 vCPUs (AMD EPYC).", "r²SCAN relaxation of the glass in our DFT code, 6 runs (98 atoms): 202 to 848 s each on 16 vCPUs (AMD EPYC, Intel Xeon).", "levels of the glass in our DFT code, once with HSE06 and twice with dielectric-dependent PBE0, 6 runs (98 atoms): 207 to 514 s each on 16 vCPUs (AMD EPYC).", "melt and quench of the insulator on the channel with PET-MAD, 10 runs (210 atoms): 507 to 1,157 s each on 16 vCPUs (AMD EPYC, Intel Xeon).", "r²SCAN relaxation of the stack in our DFT code, 10 runs (210 atoms): 143 to 371 s each on 16 vCPUs (AMD EPYC, Intel Xeon)."]}